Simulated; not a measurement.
{"formula": "Ti5Ga3", "space_group": "P6_3/mcm", "property": "plasma frequency and Fermi velocity", "method": {"name": "r²SCAN", "program": "The DFT code and BoltzTraP2 26.3.1", "known_error": "In our tests on 28 metals, its plasma frequencies missed the measured ones by 13% in the median and were mostly too high, most of all in the magnets Fe and FeSn, at 1.7 and 2.6 times the measured."}, "notes": ["BoltzTraP2 interpolated the bands from 84 irreducible k-points. The sums over the Fermi surface are at 300 K, without spin–orbit coupling. The plasma frequency is Drude's, unscreened. All electrons are taken to have one mean free path λ, which isn't calculated. Correlations that make electrons heavier are left out.", "These are the figures of the magnetic order that is given, and can change much with that order.", "The remaining notes are on the crystal's structure and ground state.", "A real form can lie above another if it is made at high pressure or temperature. DFT can also misrank two forms, as r²SCAN puts rutile above anatase, and hcp Co above bcc.", "r²SCAN can give a metal moments that are too large, or that the real one lacks, and can choose the wrong order."], "caution": "The crystal's structure or ground state is in some doubt; see the notes after the results.", "values": {"plasma_frequency_eV": 1.87, "rms_fermi_velocity_1e5_m_per_s": 2.23, "resistivity_times_mean_free_path_1e-16_ohm_m2": 34.1, "lowest_plasma_frequency_eV": 1.57, "highest_plasma_frequency_eV": 2.34, "resistivity_times_mean_free_path_along_best_axis_1e-16_ohm_m2": 26.0, "resistivity_times_mean_free_path_along_worst_axis_1e-16_ohm_m2": 40.4, "spin_polarisation_of_current_percent": -18}, "structure": {"cell": {"a": 7.572, "c": 5.303}, "sites": [["Ti", "4d", "1/3", "2/3", 0], ["Ti", "6g", 0.239, 0, 0.25], ["Ga", "6g", 0.6059, 0, 0.25]], "relaxed_in": "r²SCAN", "starting_structure": "a calculated one from the Materials Project"}, "ground_state": {"method": "r²SCAN", "program": "dft", "energy_above_hull_meV_per_atom": 26, "magnetic_order": "ferromagnetic"}, "notes_on_the_results": {"notes": ["The plasma frequency is 1.57 eV in the ab plane and 2.34 along c, with a root mean square of 1.87.", "The resistivity times λ is 40.4 × 10⁻¹⁶ Ω m² in the ab plane and 26.0 along c, with a harmonic mean of 34.1.", "The mean plasma frequency is 1.20 eV for the majority spin and 1.43 eV for the minority spin, which add in squares. In these sums the two spins have 0.12 and 0.32 states per eV and atom, with root-mean-square velocities of 2.75 and 2.00 × 10⁵ m/s. With one relaxation time, the current's spin polarisation is 18%, in favour of the minority spin.", "The remaining notes are on the crystal's structure and ground state.", "The crystal lies 26 meV per atom above another structure of this formula, one from the Materials Project in space group I4/mcm."]}, "run_times": {"this_property": ["r²SCAN single point with band energies, 3 runs (16 atoms, 480 k-points, spin-polarised): from 18 s (bands at 84 k-points) to 54 s (bands at 320 k-points) on 16 vCPUs (AMD EPYC), summing to 95 s.", "BoltzTraP2, band interpolation and Boltzmann transport, 2 runs (16 atoms): 4 s (19 bands, 35 irreducible k-points) and 5 s (20 bands, 84 irreducible k-points) on 4 vCPUs (AMD EPYC).", "Together these used 26 vCPU-minutes."]}}